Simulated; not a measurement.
{"formula": "MgIn2F4", "space_group": "C2/c", "property": "surface energy and band edges", "of": {"face": "(0 1 0)", "termination": "2 In, with 2 F at 1.05 Å and MgF2 at 2.29 Å beneath it as cut"}, "method": {"name": "r²SCAN on a slab, with HSE06 for the band edges that are marked so", "program": "dft", "known_error": "In our tests on ten faces, ionisation energies were on average 0.4 eV off in HSE06 and 0.8 in r²SCAN, and up to 1.1 and 1.7 too low (MgO), and seven faces' affinities 0.3 and 0.4 eV off on average, and up to 0.9 and 1.2; the surface energy is untested."}, "notes": ["The cut isn't flat, but goes round some atoms.", "The cut breaks 7.3 In–F (2.36 Å) bonds per nm², for the two new faces together.", "The slab is bare and stoichiometric. A learned potential (PET-OMat) chose its cut and starting positions, from which r²SCAN relaxed it, with its middle held. A reconstruction may have been missed.", "The remaining notes are on the crystal's structure and ground state.", "The gap of a halide in r²SCAN is typically 25 to 35% too narrow, by our tests."], "caution": "Some of these results are doubtful; see the notes after them.", "values": {"surface_energy_J_per_m2": 0.2, "ionisation_energy_eV": 4.43, "electron_affinity_eV": 2.93, "ionisation_energy_hse06_eV": 4.45, "electron_affinity_hse06_eV": 2.65, "gap_at_face_eV": 1.51, "tensile_surface_stress_averaged_over_directions_N_per_m": 0.2, "outer_atoms_move_out_from_slab_middle_A": {"In": -0.86}}, "structure": {"cell": {"a": 10.373, "b": 8.504, "c": 5.287, "beta": 93.5}, "sites": [["Mg", "4e", 0, 0.0866, 0.25], ["In", "8f", 0.1584, 0.3557, 0.7373], ["F", "8f", 0.0975, 0.0869, 0.5864], ["F", "8f", 0.1333, 0.2325, 0.1263]], "relaxed_in": "r²SCAN", "starting_structure": "a calculated one from the Alexandria database", "slab": {"atoms": 70, "thickness_A": 21.3, "surface_cell": {"a": 5.29, "b": 10.37, "gamma": 93.5}}}, "ground_state": {"method": "r²SCAN", "program": "dft", "energy_above_hull_meV_per_atom": 63, "magnetic_order": "none"}, "notes_on_the_results": {"notes": ["Relaxing moves In atoms by up to 1.2 Å, so the values are of a face that has rearranged, and may no longer end as it was cut.", "Another cut of this face gives 0.27 J/m².", "The remaining notes are on the crystal's structure and ground state.", "The crystal's relaxation began in space group P-1 with 14 atoms in the primitive cell, and ended within 0.03 Å of the higher symmetry of space group C2/c."]}, "run_times": {"this_property": ["The learned potential PET-OMat, first guess at the structure, which DFT may not use (14 atoms): 11 s on 4 vCPUs (AMD EPYC).", "The learned potential PET-OMat, screening and relaxations of candidate slabs, 3 runs (at most 128 atoms): from 57 s (1 face) to 4.6 min (15 faces) on 16 vCPUs (Intel Xeon), summing to 6.8 min.", "r²SCAN relaxation in a fixed cell, 10 runs (cell with vacuum): from 10 s (28 atoms, 12 k-points, 7 steps) to 92 s (42 atoms, 8 k-points, 9 steps) on 16 vCPUs, summing to 7.0 min.", "r²SCAN single point, 12 runs (cell with vacuum): from 6 s (28 atoms, 12 k-points) to 39 s (42 atoms, 8 k-points) on 16 vCPUs, summing to 4.5 min.", "r²SCAN single point, 6 runs: from 10 s (14 atoms, 60 k-points) to 23 s (28 atoms, 6 k-points, cell with vacuum) on 4 vCPUs (Intel Xeon), summing to 1.8 min.", "r²SCAN single point with band energies, 5 runs (cell with vacuum): from 34 s to 90 s (both of those: 70 atoms, 8 k-points, bands at 22 k-points) on 16 vCPUs, summing to 5.2 min.", "r²SCAN single point with band energies, 2 runs (14 atoms, bands at 1 k-point): 16 s (36 k-points) and 20 s (48 k-points) on 4 vCPUs (Intel Xeon).", "HSE06 single point with band energies (14 atoms, 48 k-points, bands at 3 k-points): 10 s on 16 vCPUs (AMD EPYC).", "HSE06 single point, 5 runs (6 k-points, cell with vacuum): from 17 s (28 atoms) to 2.6 min (42 atoms) on 16 vCPUs, summing to 6.0 min.", "Together these used 8.1 vCPU-hours.", "These runs were for 5 cuts of its faces together."]}}